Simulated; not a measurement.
{"material": "amorphous B₂O₃ on Ge", "family": "amorphous insulators on silicon, germanium and other cubic channels", "design": {"channel": "Ge", "host": "B", "guest": null, "share": 0.1, "nitrogen": 0}, "what": "one periodic stack of amorphous B₂O₃ and Ge(001), with two interfaces", "formula": "B64Ge88O112", "method": "A stack is periodic, with two abrupt interfaces on Ge(001), and has no native oxide, interlayer, hydrogen or fixed charge. The insulator has just enough extra anions to take the electrons of the faces' cut bonds. The insulator was melted and quenched between the faces by the learned potential PET-MAD, with every mass set to 25 u, under restraints that keep the channel whole, its back bonds free of anions, the anions apart and the film unpolarised. Then r²SCAN relaxed it for up to about eight steps at one k-point, with the channel's inner planes held, and lined up the two sides by the potentials at their atoms. The insulator's edges are medians over 6 cells of the glass alone, which PET-MAD quenched and r²SCAN relaxed. They are from PBE0 with 1/ε∞ of exact exchange, in one snapshot of PET-MAD's zero-point and 300 K vibrations. The channel's edges are HSE06's at r²SCAN's lattice, with the valence edge raised as spin–orbit coupling raises r²SCAN's. The code is our DFT code, but for the channel's lattice and spin–orbit shift and the glass's ε∞, which are VASP's.", "check_against_measurements": {"summary": "This method failed its check, against internal photoemission from one group on 12 channels and photoemission from seven groups on silicon. Between channels, a change in the insulator's conduction edge over the channel's valence edge was 0.68 eV off (root mean square), where 0.5 was allowed and predicting no change gives 0.70. A change of insulator was 0.69 eV off for electrons, against 0.64, and 0.87 for holes, against 0.92. Without silica, both were about twice as far off as predicting no change. Against internal photoemission, the conduction edges of insulators other than silica lay 0.5 eV too low on silicon, on average, and 0.5 eV too high on germanium. Barriers for holes were 0.7 eV too high on average, and Al₂O₃'s and HfO₂'s on silicon 0.9 to 2.3 eV too high. Nine of the alloy channels weren't compared, SiGe among them. The channel's gap, which the barrier for electrons subtracts, is unchecked, as are the density, the permittivity and the bonds.", "properties": {}}, "caveats": ["The potential feels no long-range field, and it sets where the ions near the interface end up, and so the interface's dipole. Melting eight pairs again in r²SCAN moved their mean barriers by up to 0.7 eV, and the standard errors leave that out.", "A stack has a gap if r²SCAN gives it over 0.3 eV at its one k-point. The others are averaged in, and the mean is unsound if they are the majority.", "By our own rule, a cell is partly crystallised if its cations' strongest Bragg peak is over half a perfect crystal's. Glassy ones have 0.15 to 0.4 of it, and some lie between.", "The hybrid's gaps of these glasses can miss those of real films by about 2 eV either way. Silica's is 9.9 eV against a measured 8.9 (Afanas'ev and Stesmans, 2000)."], "this_stack": {"electron_barrier_ev": 5.473, "hole_barrier_ev": 4.293, "r2scan_gap_at_one_k_point_ev": 0.855}, "mean_of_all_stacks": {"electron_barrier_ev": 5.147, "hole_barrier_ev": 4.619, "percent_with_a_gap": 80.0}, "partly_crystallised": false, "strongest_bragg_peak_of_the_cations": 0.1, "mean_atom_of_the_channel_faces": {"bonds_to_insulator_anions": 2.0, "bonds_to_insulator_cations": 0.0, "bonds_along_the_face": 0.0, "share_with_under_four_bonds": 0.0}, "largest_force_left_ev_angstrom": 0.183, "quench_ps": 14.7, "structure_from_learned_potential": {"lattice_angstrom": [[11.361, 0.0, 0.0], [0.0, 11.361, 0.0], [0.0, 0.0, 33.369]], "sites_fractional": [["Ge", 0.979, 0.9738, 0.4232], ["Ge", 0.2866, 0.2498, 0.4257], ["Ge", 1.0, 0.4765, 0.4256], ["Ge", 0.2864, 0.7708, 0.4275], ["Ge", 0.4981, 0.976, 0.4234], ["Ge", 0.7792, 0.2865, 0.4256], ["Ge", 0.4866, 0.4735, 0.432], ["Ge", 0.777, 0.7674, 0.4188], ["Ge", 0.1359, 0.3613, 0.3851], ["Ge", 0.391, 0.1194, 0.3812], ["Ge", 0.1334, 0.8719, 0.3848], ["Ge", 0.3824, 0.6184, 0.3868], ["Ge", 0.6318, 0.3845, 0.3843], ["Ge", 0.8748, 0.1276, 0.385], ["Ge", 0.6318, 0.8705, 0.3797], ["Ge", 0.8927, 0.6219, 0.3826], ["Ge", 0.0026, 0.248, 0.3417], ["Ge", 0.2524, 0.002, 0.3415], ["Ge", 0.0087, 0.7519, 0.3406], ["Ge", 0.2513, 0.4994, 0.343], ["Ge", 0.5084, 0.2544, 0.3411], ["Ge", 0.7512, 0.0049, 0.3406], ["Ge", 0.5001, 0.7449, 0.3411], ["Ge", 0.7549, 0.5068, 0.3411], ["Ge", 0.125, 0.125, 0.2979], ["Ge", 0.375, 0.375, 0.2979], ["Ge", 0.125, 0.625, 0.2979], ["Ge", 0.375, 0.875, 0.2979], ["Ge", 0.625, 0.125, 0.2979], ["Ge", 0.875, 0.375, 0.2979], ["Ge", 0.625, 0.625, 0.2979], ["Ge", 0.875, 0.875, 0.2979], ["Ge", 0.0, 0.0, 0.2553], ["Ge", 0.25, 0.25, 0.2553], ["Ge", 0.0, 0.5, 0.2553], ["Ge", 0.25, 0.75, 0.2553], ["Ge", 0.5, 0.0, 0.2553], ["Ge", 0.75, 0.25, 0.2553], ["Ge", 0.5, 0.5, 0.2553], ["Ge", 0.75, 0.75, 0.2553], ["Ge", 0.125, 0.375, 0.2128], ["Ge", 0.375, 0.125, 0.2128], ["Ge", 0.125, 0.875, 0.2128], ["Ge", 0.375, 0.625, 0.2128], ["Ge", 0.625, 0.375, 0.2128], ["Ge", 0.875, 0.125, 0.2128], ["Ge", 0.625, 0.875, 0.2128], ["Ge", 0.875, 0.625, 0.2128], ["Ge", 0.0, 0.25, 0.1702], ["Ge", 0.25, 0.0, 0.1702], ["Ge", 0.0, 0.75, 0.1702], ["Ge", 0.25, 0.5, 0.1702], ["Ge", 0.5, 0.25, 0.1702], ["Ge", 0.75, 0.0, 0.1702], ["Ge", 0.5, 0.75, 0.1702], ["Ge", 0.75, 0.5, 0.1702], ["Ge", 0.125, 0.125, 0.1277], ["Ge", 0.375, 0.375, 0.1277], ["Ge", 0.125, 0.625, 0.1277], ["Ge", 0.375, 0.875, 0.1277], ["Ge", 0.625, 0.125, 0.1277], ["Ge", 0.875, 0.375, 0.1277], ["Ge", 0.625, 0.625, 0.1277], ["Ge", 0.875, 0.875, 0.1277], ["Ge", 0.0083, 0.9958, 0.0851], ["Ge", 0.2473, 0.2467, 0.0846], ["Ge", 0.0068, 0.4962, 0.0822], ["Ge", 0.2543, 0.7442, 0.0841], ["Ge", 0.5045, 0.9933, 0.0859], ["Ge", 0.7554, 0.244, 0.0864], ["Ge", 0.5092, 0.4916, 0.0876], ["Ge", 0.7564, 0.7437, 0.084], ["Ge", 0.1281, 0.3659, 0.0377], ["Ge", 0.3754, 0.1151, 0.047], ["Ge", 0.1355, 0.8729, 0.0413], ["Ge", 0.3854, 0.6093, 0.0458], ["Ge", 0.636, 0.3714, 0.0452], ["Ge", 0.8802, 0.1209, 0.045], ["Ge", 0.6272, 0.8665, 0.0428], ["Ge", 0.8846, 0.6227, 0.0389], ["Ge", 0.9771, 0.255, 0.9977], ["Ge", 0.2657, 0.9974, 0.998], ["Ge", 0.9845, 0.7802, 0.9991], ["Ge", 0.2935, 0.4626, 0.0021], ["Ge", 0.4938, 0.251, 0.0103], ["Ge", 0.7667, 0.9836, 0.0036], ["Ge", 0.531, 0.7078, 0.0026], ["Ge", 0.7752, 0.4714, 0.9999], ["O", 0.6634, 0.1203, 0.5217], ["O", 0.6877, 0.3044, 0.78], ["O", 0.4992, 0.058, 0.8508], ["O", 0.1853, 0.9149, 0.7309], ["B", 0.039, 0.2226, 0.5963], ["O", 0.7084, 0.5368, 0.5039], ["O", 0.7319, 0.0498, 0.9569], ["O", 0.2244, 0.5852, 0.5987], ["B", 0.5886, 0.5344, 0.5115], ["O", 0.8901, 0.3808, 0.4455], ["O", 0.1508, 0.4891, 0.833], ["O", 0.2565, 0.7127, 0.4751], ["B", 0.6029, 0.8667, 0.7691], ["O", 0.0914, 0.6227, 0.8843], ["O", 0.9191, 0.0951, 0.6901], ["B", 0.2495, 0.4431, 0.8159], ["O", 0.1888, 0.3867, 0.497], ["B", 0.5478, 0.2374, 0.6752], ["O", 0.8092, 0.1544, 0.8741], ["B", 0.0979, 0.5211, 0.7055], ["O", 0.7071, 0.5179, 0.9558], ["O", 0.5066, 0.5102, 0.4829], ["O", 0.3278, 0.2535, 0.5268], ["B", 0.6083, 0.4269, 0.6545], ["B", 0.5949, 0.2489, 0.7968], ["O", 0.8721, 0.3614, 0.9822], ["O", 0.5327, 0.004, 0.6371], ["B", 0.4643, 0.1649, 0.7394], ["O", 0.8531, 0.7506, 0.861], ["B", 0.7406, 0.4511, 0.8659], ["O", 0.554, 0.5604, 0.5494], ["B", 0.7756, 0.3716, 0.7972], ["B", 0.9857, 0.0655, 0.7742], ["B", 0.6349, 0.0231, 0.4991], ["O", 0.3521, 0.9097, 0.6545], ["B", 0.9027, 0.2244, 0.5372], ["O", 0.562, 0.1507, 0.9773], ["B", 0.8748, 0.2045, 0.687], ["B", 0.2595, 0.4553, 0.9204], ["O", 0.7072, 0.6305, 0.5927], ["O", 0.9188, 0.4252, 0.6463], ["O", 0.7138, 0.8961, 0.7579], ["O", 0.3267, 0.3682, 0.8348], ["B", 0.5015, 0.1067, 0.6182], ["B", 0.0704, 0.0776, 0.9553], ["O", 0.0281, 0.7762, 0.5122], ["B", 0.1328, 0.4952, 0.4992], ["O", 0.834, 0.8023, 0.5375], ["O", 0.1501, 0.5905, 0.7333], ["O", 0.531, 0.5132, 0.6439], ["O", 0.8269, 0.9479, 0.8809], ["B", 0.776, 0.0433, 0.8637], ["B", 0.2322, 0.5806, 0.7631], ["O", 0.6666, 0.8163, 0.885], ["O", 0.872, 0.8197, 0.7949], ["B", 0.4943, 0.1769, 0.855], ["O", 0.1729, 0.1037, 0.6996], ["B", 0.285, 0.7709, 0.5101], ["O", 0.9969, 0.1849, 0.7702], ["O", 0.6983, 0.0235, 0.8328], ["O", 0.4347, 0.914, 0.567], ["O", 0.0475, 0.7637, 0.952], ["O", 0.2605, 0.5213, 0.9553], ["O", 0.19, 0.8407, 0.6084], ["O", 0.2896, 0.2714, 0.6882], ["O", 0.6853, 0.5444, 0.885], ["B", 0.2269, 0.3688, 0.6778], ["O", 0.9883, 0.1676, 0.9535], ["O", 0.8693, 0.875, 0.4426], ["O", 0.4124, 0.7927, 0.9822], ["O", 0.362, 0.4126, 0.9047], ["B", 0.5264, 0.7582, 0.7091], ["O", 0.6722, 0.2251, 0.9231], ["O", 0.5338, 0.2107, 0.6354], ["B", 0.2169, 0.5252, 0.5638], ["O", 0.2868, 0.4284, 0.5584], ["O", 0.3967, 0.3525, 0.9879], ["O", 0.3868, 0.3577, 0.4425], ["O", 0.4912, 0.8554, 0.919], ["O", 0.3635, 0.0519, 0.5198], ["B", 0.7182, 0.2173, 0.5069], ["O", 0.6797, 0.9174, 0.5115], ["B", 0.2691, 0.3563, 0.5266], ["B", 0.2817, 0.5447, 0.632], ["O", 0.5378, 0.7463, 0.5799], ["B", 0.4655, 0.5919, 0.6652], ["B", 0.9567, 0.0076, 0.6647], ["O", 0.8945, 0.982, 0.631], ["O", 0.8765, 0.2785, 0.7195], ["O", 0.0491, 0.0205, 0.4673], ["O", 0.0814, 0.0022, 0.7849], ["B", 0.9328, 0.5428, 0.6547], ["B", 0.816, 0.3637, 0.6448], ["B", 0.4754, 0.9177, 0.6565], ["B", 0.1377, 0.9891, 0.7029], ["O", 0.5113, 0.6435, 0.6986], ["O", 0.0131, 0.5747, 0.683], ["O", 0.8206, 0.2454, 0.6529], ["B", 0.5829, 0.7813, 0.9107], ["O", 0.5455, 0.9164, 0.8014], ["B", 0.8221, 0.9114, 0.7756], ["O", 0.2712, 0.4722, 0.7769], ["B", 0.096, 0.8671, 0.5254], ["O", 0.714, 0.4213, 0.636], ["O", 0.5355, 0.8441, 0.6804], ["O", 0.5791, 0.3497, 0.6847], ["B", 0.2511, 0.7596, 0.808], ["O", 0.0397, 0.7451, 0.8275], ["B", 0.8164, 0.9143, 0.611], ["O", 0.8749, 0.0186, 0.7706], ["B", 0.6561, 0.1423, 0.9518], ["B", 0.9125, 0.7474, 0.5127], ["B", 0.7829, 0.8353, 0.8755], ["O", 0.5936, 0.6749, 0.9314], ["O", 0.5682, 0.0362, 0.4657], ["O", 0.0553, 0.9717, 0.9386], ["O", 0.8762, 0.6528, 0.4906], ["B", 0.4501, 0.7988, 0.5578], ["O", 0.2696, 0.1526, 0.467], ["O", 0.107, 0.8343, 0.8884], ["O", 0.5794, 0.2499, 0.8377], ["O", 0.3868, 0.7397, 0.5295], ["O", 0.5293, 0.1578, 0.705], ["O", 0.2388, 0.7223, 0.8463], ["O", 0.6973, 0.2511, 0.4686], ["O", 0.9389, 0.1404, 0.5109], ["O", 0.2779, 0.6818, 0.7777], ["B", 0.9271, 0.7728, 0.8279], ["O", 0.1412, 0.5598, 0.5339], ["O", 0.54, 0.7849, 0.7483], ["O", 0.3553, 0.6211, 0.6521], ["O", 0.2655, 0.4336, 0.6458], ["O", 0.3472, 0.1373, 0.7382], ["O", 0.6969, 0.6874, 0.4558], ["B", 0.27, 0.8724, 0.6302], ["B", 0.601, 0.6444, 0.5745], ["B", 0.1286, 0.5176, 0.8725], ["O", 0.7674, 0.9601, 0.576], ["B", 0.3643, 0.3382, 0.872], ["O", 0.9747, 0.2666, 0.5675], ["O", 0.5127, 0.1868, 0.7758], ["B", 0.0709, 0.8555, 0.925], ["O", 0.8875, 0.3546, 0.7848], ["B", 0.7603, 0.6256, 0.4839], ["B", 0.7569, 0.2446, 0.894], ["O", 0.2142, 0.8558, 0.5257], ["O", 0.1638, 0.1046, 0.9807], ["O", 0.8695, 0.6297, 0.6374], ["O", 0.7965, 0.2747, 0.532], ["O", 0.4424, 0.1134, 0.5828], ["O", 0.0701, 0.5369, 0.4677], ["O", 0.7481, 0.4556, 0.8254], ["B", 0.0118, 0.0458, 0.5053], ["B", 0.9199, 0.2685, 0.7575], ["O", 0.8592, 0.8674, 0.988], ["O", 0.0456, 0.9751, 0.5359], ["O", 0.4112, 0.2284, 0.8782], ["O", 0.1559, 0.4328, 0.9015], ["O", 0.1007, 0.188, 0.6237], ["B", 0.7837, 0.6891, 0.6175], ["B", 0.2681, 0.1698, 0.7091], ["B", 0.3209, 0.1546, 0.5042], ["B", 0.1699, 0.93, 0.7713], ["B", 0.5811, 0.9985, 0.8283], ["B", 0.6657, 0.5759, 0.9234], ["O", 0.7864, 0.3585, 0.8869], ["O", 0.3361, 0.9595, 0.9521], ["O", 0.7792, 0.8074, 0.6242], ["O", 0.0534, 0.9468, 0.6772], ["B", 0.1194, 0.73, 0.8624], ["O", 0.2383, 0.8766, 0.7988], ["B", 0.7598, 0.8961, 0.5419], ["O", 0.1334, 0.4059, 0.7002], ["B", 0.4113, 0.0267, 0.5564], ["B", 0.4131, 0.8673, 0.95], ["O", 0.3918, 0.8776, 0.4428]]}, "structure_after_r2scan": {"lattice_angstrom": [[11.361, 0.0, 0.0], [0.0, 11.361, 0.0], [0.0, 0.0, 33.369]], "sites_fractional": [["Ge", 0.9751, 0.9749, 0.4223], ["Ge", 0.2798, 0.2542, 0.4217], ["Ge", 0.9928, 0.4796, 0.4223], ["Ge", 0.2784, 0.7775, 0.4254], ["Ge", 0.4913, 0.9822, 0.4208], ["Ge", 0.776, 0.2874, 0.4242], ["Ge", 0.4816, 0.4785, 0.4281], ["Ge", 0.7729, 0.7684, 0.4183], ["Ge", 0.1303, 0.3651, 0.3835], ["Ge", 0.3853, 0.1221, 0.379], ["Ge", 0.1284, 0.8758, 0.3837], ["Ge", 0.3761, 0.6232, 0.386], ["Ge", 0.6304, 0.3863, 0.3836], ["Ge", 0.8721, 0.1281, 0.3849], ["Ge", 0.6289, 0.8733, 0.3798], ["Ge", 0.8868, 0.6246, 0.3815], ["Ge", 0.0003, 0.247, 0.3407], ["Ge", 0.2506, 0.0012, 0.3398], ["Ge", 0.0068, 0.7521, 0.3396], ["Ge", 0.25, 0.5, 0.3416], ["Ge", 0.5077, 0.2551, 0.3401], ["Ge", 0.7505, 0.0046, 0.3399], ["Ge", 0.4989, 0.746, 0.3405], ["Ge", 0.7534, 0.5062, 0.3398], ["Ge", 0.125, 0.125, 0.2979], ["Ge", 0.375, 0.375, 0.2979], ["Ge", 0.125, 0.625, 0.2979], ["Ge", 0.375, 0.875, 0.2979], ["Ge", 0.625, 0.125, 0.2979], ["Ge", 0.875, 0.375, 0.2979], ["Ge", 0.625, 0.625, 0.2979], ["Ge", 0.875, 0.875, 0.2979], ["Ge", 0.0, 0.0, 0.2553], ["Ge", 0.25, 0.25, 0.2553], ["Ge", 0.0, 0.5, 0.2553], ["Ge", 0.25, 0.75, 0.2553], ["Ge", 0.5, 0.0, 0.2553], ["Ge", 0.75, 0.25, 0.2553], ["Ge", 0.5, 0.5, 0.2553], ["Ge", 0.75, 0.75, 0.2553], ["Ge", 0.125, 0.375, 0.2128], ["Ge", 0.375, 0.125, 0.2128], ["Ge", 0.125, 0.875, 0.2128], ["Ge", 0.375, 0.625, 0.2128], ["Ge", 0.625, 0.375, 0.2128], ["Ge", 0.875, 0.125, 0.2128], ["Ge", 0.625, 0.875, 0.2128], ["Ge", 0.875, 0.625, 0.2128], ["Ge", 0.0, 0.25, 0.1702], ["Ge", 0.25, 0.0, 0.1702], ["Ge", 0.0, 0.75, 0.1702], ["Ge", 0.25, 0.5, 0.1702], ["Ge", 0.5, 0.25, 0.1702], ["Ge", 0.75, 0.0, 0.1702], ["Ge", 0.5, 0.75, 0.1702], ["Ge", 0.75, 0.5, 0.1702], ["Ge", 0.125, 0.125, 0.1277], ["Ge", 0.375, 0.375, 0.1277], ["Ge", 0.125, 0.625, 0.1277], ["Ge", 0.375, 0.875, 0.1277], ["Ge", 0.625, 0.125, 0.1277], ["Ge", 0.875, 0.375, 0.1277], ["Ge", 0.625, 0.625, 0.1277], ["Ge", 0.875, 0.875, 0.1277], ["Ge", 0.0046, 0.0004, 0.0849], ["Ge", 0.2411, 0.2514, 0.0866], ["Ge", 0.0029, 0.5024, 0.0831], ["Ge", 0.2514, 0.7478, 0.0826], ["Ge", 0.4999, 0.9977, 0.0859], ["Ge", 0.75, 0.2471, 0.0869], ["Ge", 0.503, 0.4975, 0.0865], ["Ge", 0.7539, 0.7477, 0.0838], ["Ge", 0.1192, 0.3679, 0.0402], ["Ge", 0.3682, 0.1246, 0.0487], ["Ge", 0.1298, 0.8796, 0.0399], ["Ge", 0.3744, 0.6059, 0.0414], ["Ge", 0.6268, 0.3718, 0.0456], ["Ge", 0.8764, 0.1284, 0.0445], ["Ge", 0.6274, 0.8759, 0.0426], ["Ge", 0.885, 0.6318, 0.0384], ["Ge", 0.964, 0.2718, 0.9979], ["Ge", 0.2492, 0.0198, 0.0004], ["Ge", 0.9796, 0.7916, 0.9965], ["Ge", 0.2745, 0.4569, 0.9997], ["Ge", 0.4785, 0.2605, 0.0096], ["Ge", 0.764, 0.9932, 0.003], ["Ge", 0.5059, 0.7363, 0.0037], ["Ge", 0.7667, 0.4804, 0.0052], ["O", 0.6455, 0.1304, 0.5202], ["O", 0.6005, 0.3552, 0.7833], ["O", 0.4267, 0.0833, 0.856], ["O", 0.1078, 0.966, 0.733], ["B", 0.049, 0.2042, 0.5868], ["O", 0.687, 0.5403, 0.5028], ["O", 0.7225, 0.0647, 0.9576], ["O", 0.2383, 0.6151, 0.5884], ["B", 0.5667, 0.5491, 0.5082], ["O", 0.8859, 0.3834, 0.4432], ["O", 0.103, 0.5303, 0.8287], ["O", 0.2366, 0.7374, 0.4739], ["B", 0.5561, 0.9079, 0.7764], ["O", 0.0475, 0.6713, 0.8773], ["O", 0.8378, 0.1315, 0.6969], ["B", 0.2071, 0.4982, 0.8117], ["O", 0.1928, 0.4051, 0.4895], ["B", 0.4833, 0.2919, 0.6749], ["O", 0.7578, 0.1909, 0.8724], ["B", 0.0826, 0.5751, 0.6985], ["O", 0.6719, 0.542, 0.9682], ["O", 0.4878, 0.5179, 0.4793], ["O", 0.3374, 0.2756, 0.5181], ["B", 0.5605, 0.4896, 0.6581], ["B", 0.513, 0.2883, 0.799], ["O", 0.8586, 0.3764, 0.9812], ["O", 0.4679, 0.05, 0.6443], ["B", 0.3909, 0.2139, 0.7389], ["O", 0.818, 0.7933, 0.8562], ["B", 0.68, 0.4843, 0.8744], ["O", 0.5253, 0.5932, 0.5433], ["B", 0.6885, 0.411, 0.8043], ["B", 0.9334, 0.1245, 0.7833], ["B", 0.6115, 0.0346, 0.4977], ["O", 0.3015, 0.9268, 0.6583], ["B", 0.8892, 0.2251, 0.5362], ["O", 0.5458, 0.1447, 0.9818], ["B", 0.7988, 0.2438, 0.6959], ["B", 0.1931, 0.4795, 0.9193], ["O", 0.6855, 0.6544, 0.5843], ["O", 0.8773, 0.4625, 0.6594], ["O", 0.6583, 0.9631, 0.7663], ["O", 0.2826, 0.4187, 0.8296], ["B", 0.4464, 0.1471, 0.6213], ["B", 0.0602, 0.101, 0.9572], ["O", 0.0092, 0.7828, 0.5183], ["B", 0.131, 0.5099, 0.4932], ["O", 0.8132, 0.8253, 0.5367], ["O", 0.1159, 0.6492, 0.7279], ["O", 0.4966, 0.5859, 0.6467], ["O", 0.8049, 0.9885, 0.8809], ["B", 0.7299, 0.0741, 0.8683], ["B", 0.197, 0.6458, 0.7585], ["O", 0.6854, 0.8325, 0.9072], ["O", 0.8269, 0.8665, 0.7904], ["B", 0.4183, 0.2022, 0.8558], ["O", 0.1033, 0.1431, 0.6941], ["B", 0.2676, 0.7973, 0.5085], ["O", 0.9389, 0.2432, 0.7772], ["O", 0.6304, 0.0364, 0.8496], ["O", 0.4033, 0.9392, 0.5717], ["O", 0.04, 0.783, 0.9485], ["O", 0.1965, 0.5151, 0.9589], ["O", 0.1397, 0.8722, 0.6101], ["O", 0.2331, 0.2962, 0.6778], ["O", 0.643, 0.5813, 0.8973], ["B", 0.1913, 0.4054, 0.6701], ["O", 0.9794, 0.1902, 0.9526], ["O", 0.8659, 0.8758, 0.4412], ["O", 0.3906, 0.8255, 0.9844], ["O", 0.2945, 0.4426, 0.9014], ["B", 0.4764, 0.8056, 0.716], ["O", 0.6403, 0.2406, 0.929], ["O", 0.4758, 0.2554, 0.636], ["B", 0.2264, 0.5475, 0.5551], ["O", 0.2985, 0.4531, 0.5492], ["O", 0.3856, 0.3583, 0.9822], ["O", 0.3884, 0.3568, 0.4349], ["O", 0.4955, 0.8997, 0.9274], ["O", 0.3431, 0.0682, 0.5199], ["B", 0.7059, 0.2245, 0.5055], ["O", 0.6498, 0.9266, 0.5104], ["B", 0.2777, 0.3779, 0.5182], ["B", 0.2535, 0.5718, 0.626], ["O", 0.5141, 0.7723, 0.5788], ["B", 0.4113, 0.6439, 0.6684], ["B", 0.8708, 0.0432, 0.6707], ["O", 0.8015, 0.0143, 0.6389], ["O", 0.7969, 0.3131, 0.7297], ["O", 0.0416, 0.022, 0.4669], ["O", 0.0333, 0.064, 0.79], ["B", 0.9157, 0.5736, 0.6492], ["B", 0.7679, 0.4141, 0.6557], ["B", 0.419, 0.9585, 0.6633], ["B", 0.0619, 0.0324, 0.7031], ["O", 0.4403, 0.6984, 0.7031], ["O", 0.0102, 0.6187, 0.6689], ["O", 0.7563, 0.2954, 0.6617], ["B", 0.5839, 0.8195, 0.9253], ["O", 0.4905, 0.9436, 0.8088], ["B", 0.7709, 0.9675, 0.7806], ["O", 0.2359, 0.5413, 0.775], ["B", 0.074, 0.8786, 0.5285], ["O", 0.675, 0.4854, 0.6465], ["O", 0.4846, 0.9008, 0.6907], ["O", 0.5095, 0.4072, 0.6822], ["B", 0.2126, 0.8192, 0.8031], ["O", 0.0016, 0.802, 0.8218], ["B", 0.7621, 0.9265, 0.6147], ["O", 0.8214, 0.0767, 0.7838], ["B", 0.6373, 0.1494, 0.9552], ["B", 0.893, 0.7576, 0.5169], ["B", 0.7703, 0.8723, 0.8805], ["O", 0.5715, 0.7109, 0.9481], ["O", 0.5479, 0.052, 0.4638], ["O", 0.0489, 0.9915, 0.9432], ["O", 0.8588, 0.6579, 0.4972], ["B", 0.4274, 0.8292, 0.5577], ["O", 0.2597, 0.1611, 0.4639], ["O", 0.0718, 0.8774, 0.8849], ["O", 0.5092, 0.2701, 0.8396], ["O", 0.3761, 0.7782, 0.525], ["O", 0.4645, 0.2199, 0.7069], ["O", 0.1985, 0.7686, 0.8396], ["O", 0.6904, 0.2567, 0.4667], ["O", 0.9287, 0.1531, 0.5061], ["O", 0.2404, 0.7518, 0.7701], ["B", 0.8876, 0.8221, 0.8227], ["O", 0.1419, 0.575, 0.5274], ["O", 0.5104, 0.8177, 0.7545], ["O", 0.2983, 0.6452, 0.6552], ["O", 0.2225, 0.4591, 0.6347], ["O", 0.2761, 0.1777, 0.7339], ["O", 0.6916, 0.6925, 0.4558], ["B", 0.2196, 0.8998, 0.6326], ["B", 0.5754, 0.6717, 0.5697], ["B", 0.0783, 0.5628, 0.8676], ["O", 0.7172, 0.9603, 0.5779], ["B", 0.2988, 0.375, 0.867], ["O", 0.9547, 0.2489, 0.57], ["O", 0.4282, 0.2317, 0.7772], ["B", 0.0536, 0.8823, 0.9238], ["O", 0.8026, 0.3897, 0.7953], ["B", 0.7468, 0.63, 0.4858], ["B", 0.7112, 0.2726, 0.8972], ["O", 0.1925, 0.872, 0.5272], ["O", 0.1493, 0.1299, 0.9842], ["O", 0.8623, 0.6345, 0.6192], ["O", 0.7845, 0.2785, 0.5314], ["O", 0.4025, 0.1428, 0.5834], ["O", 0.0598, 0.5492, 0.4634], ["O", 0.6608, 0.4892, 0.8346], ["B", 0.9977, 0.0542, 0.5035], ["B", 0.8452, 0.3119, 0.767], ["O", 0.8507, 0.8749, 0.986], ["O", 0.0213, 0.9876, 0.536], ["O", 0.326, 0.2584, 0.8726], ["O", 0.0899, 0.4809, 0.8989], ["O", 0.1376, 0.1703, 0.6036], ["B", 0.7669, 0.7018, 0.6101], ["B", 0.2029, 0.205, 0.7027], ["B", 0.3138, 0.1701, 0.5005], ["B", 0.1139, 0.9886, 0.7735], ["B", 0.5165, 0.0228, 0.838], ["B", 0.6366, 0.6036, 0.9366], ["O", 0.7298, 0.3904, 0.8929], ["O", 0.3232, 0.9943, 0.9535], ["O", 0.7614, 0.8122, 0.6267], ["O", 0.9735, 0.9877, 0.6793], ["B", 0.0809, 0.7784, 0.8565], ["O", 0.1953, 0.9383, 0.7976], ["B", 0.7262, 0.9048, 0.5421], ["O", 0.1236, 0.4611, 0.6977], ["B", 0.3804, 0.0505, 0.5586], ["B", 0.4024, 0.9061, 0.9539], ["O", 0.3848, 0.8835, 0.4389]]}, "definitions": "The barrier for holes is the channel's valence edge less the insulator's, and that for electrons is the insulator's conduction edge less the channel's. By our own rule, the glass's valence edge passes over one filled level for every 20 anions, which in oxides usually puts it 0.2 to 0.7 eV under the highest, and with nitrogen can put it further. Its conduction edge passes over up to as many empty levels that are spread over fewer than ten atoms.", "run_times": ["r²SCAN and HSE06 on the channel's crystal in our DFT code (8 atoms): 44 s on 16 vCPUs (Intel Xeon).", "melt, quench and vibrations of the glass with PET-MAD, 6 runs (130 atoms): 1,594 to 1,760 s each on 4 vCPUs (Intel Xeon).", "r²SCAN relaxation of the glass in our DFT code, 6 runs (130 atoms): 505 to 1,236 s each on 16 vCPUs (AMD EPYC, Intel Xeon).", "levels of the glass in our DFT code, once with HSE06 and twice with dielectric-dependent PBE0, 6 runs (130 atoms): 222 to 370 s each on 16 vCPUs (AMD EPYC, Intel Xeon).", "melt and quench of the insulator on the channel with PET-MAD, 10 runs (264 atoms): 1,296 to 1,881 s each on 16 vCPUs (AMD EPYC).", "r²SCAN relaxation of the stack in our DFT code, 10 runs (264 atoms): 231 to 494 s each on 16 vCPUs (AMD EPYC, Intel Xeon)."]}